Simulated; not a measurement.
{"formula": "TiNbCu4", "space_group": "Immm", "property": "electron–phonon coupling and superconductivity", "method": {"name": "Harmonic phonons and their coupling to the electrons by linear response in r²SCAN, without spin–orbit coupling, and then the isotropic Eliashberg equations, with an assumed μ* of 0.13, the conventional value (arXiv:cond-mat/9604124), which we take at the phonons' root mean square energy", "program": "dft", "known_error": "In our tests on 39 superconductors it gave 0.3 to 5.5 times the measured transition temperature, and typically 1.3 times, on 20 its λ was typically 1.5 times the value inferred from experiment, and a few metals that hardly superconduct, or don't, got transitions of up to 12 K."}, "notes": ["The mesh of phonons stands for a supercell 11 Å wide. The electrons' smearing of 0.4 eV, with which the phonons were calculated, can hide a weak charge-density wave. For the sums over the Fermi surface, the phonons and their coupling were interpolated onto a much denser mesh.", "The anisotropic transition temperature is from equations that let the gap vary over the Fermi surface, and follow the density of states away from the Fermi level.", "With an eighth of the points on the mesh for the Fermi surface, λ comes out within 1%. The full mesh's density of states is within 3% of the converged one. The phonons' own mesh wasn't refined. At q = (0, 0.5, 0.5) and q = (0.5, 0, 0.5) in the reciprocal axes of the cell that is given, where a distortion would double the primitive cell, the phonons are merely interpolated, so an instability there could be missed.", "A transition temperature of zero means that none was found down to 0.1 K."], "structure": {"cell": {"a": 4.245, "b": 5.078, "c": 7.363}, "sites": [["Ti", "2a", 0, 0, 0], ["Nb", "2d", 0.5, 0, 0.5], ["Cu", "8l", 0, 0.2507, 0.3333]], "relaxed_in": "r²SCAN", "starting_structure": "a calculated one from the Alexandria database"}, "values": {"electron_phonon_coupling_lambda": 0.34, "lambda_by_the_element_that_moves": {"Ti": 0.06, "Nb": 0.09, "Cu": 0.18}, "three_lowest_branches_share_of_lambda_percent": 16, "most_strongly_coupled_share_of_the_zone_that_gives_half_of_lambda_percent": 38, "superconducting_temperature_K": 0.0, "superconducting_temperature_at_other_mu_star_K": {"0.10": 0.28, "0.16": 0}, "superconducting_temperature_anisotropic_K": 0.24, "sommerfeld_coefficient_with_phonon_enhancement_mJ_per_K2_per_mol_of_formula_units": 7.8, "states_of_both_spins_at_fermi_level_per_eV_per_atom": 0.41, "plasma_energy_eV": 4.5, "root_mean_square_fermi_speed_1e6_m_per_s": 0.5, "coupling_weighted_logarithmic_mean_phonon_energy_meV": 20, "coupling_weighted_root_mean_square_phonon_energy_meV": 22, "lambda_times_mean_square_phonon_energy_meV2": 160, "phonon_energy_below_which_half_of_lambda_lies_meV": 20, "highest_phonon_energy_meV": 37}, "ground_state": {"method": "r²SCAN", "program": "dft", "energy_above_hull_meV_per_atom": 5, "magnetic_order": "none"}, "run_times": {"this_property": ["r²SCAN single point, 2 runs (6 atoms): 7 s (128 k-points) and 19 s (1,152 k-points) on 4 vCPUs (Intel Xeon).", "r²SCAN relaxation (6 atoms, 576 k-points, 2 steps): 7 s on 16 vCPUs (Intel Xeon).", "r²SCAN DFPT electron–phonon coupling with its ground state, Boltzmann resistivity and Eliashberg equations (6 atoms, 432 k-points, 16-point q-mesh, 8,192-point fine k- and q-mesh): 4.4 h on 60 vCPUs (Intel Xeon).", "Together these used 262 vCPU-hours."]}}